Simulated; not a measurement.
{"material": "amorphous SiO₂/largely crystalline HfO₂ with an oxide layer of 50% Ga and 50% Gd", "family": "dipole layers between amorphous silica and largely crystalline hafnia", "design": {"dopant": "Ga", "codopant": "Gd", "share": 50}, "added_cations_1e14_per_cm2": {"Ga": 3.63, "Gd": 3.63}, "method": "Learned potentials made this structure. NEP89 quenched the two films, and PET-MAD relaxed them, and then, with every mass set to 25 u, melted the middle of the stack at 5000 K, held it at 3200 K for 4.5 ps, cooled it to 1400 K in 9 ps and then to 100 K, and relaxed it. r²SCAN in VASP at 420 eV (PAW, Γ point, dipole correction) then relaxed it for up to 12 steps, towards 0.12 eV/Å. Atoms tagged 0 stayed where the potentials put them, and those tagged 2 moved as one body. A threshold shift is the vacuum step of a blank, which is the same stack with a layer of HfO₂, less this stack's. The learned potential is poor for open 4f shells, so it melted Y in place of Gd, and only the DFT relaxation tells the two apart. There Gd is trivalent, with its 4f electrons held in the core, so their levels are left out of the gap. Our DFT code has no PAW file of Eu, Gd or Yb with 4f in the core, so VASP calculated these cells. The undoped ones are our DFT code's.", "check_against_measurements": "This method missed its check: for six elements, differences between mean shifts were 0.32 V off, where 0.25 was allowed and predicting no change gives 0.44. That supports a large change's direction, and not its size. The other quantities are unchecked. No measured shift was compared for Ga. Measured with Gd alone, in other stacks: about −0.35 V from a cap of unknown dose, though +0.11 V without the gate's silicon overlayer (Caraveo-Frescas et al., Applied Physics Letters, 2012).", "limits": "There is no silicon channel, gate metal or fixed charge, and the layer was put at the interface by hand. The potentials have no explicit long-range electrostatics. PET-MAD's energies favour large dipoles more than r²SCAN's do, so it probably exaggerates differences between layers. The slab's free faces can set its gap. The melt's height is fixed by an assumed volume for each oxide, which the added thickness mostly repeats.", "note": "This is one small glass. Its step scatters from glass to glass by 0.6 to 1.2 V, depending on the layer, so only the mean of many is a prediction. A state's shares are of its weight inside VASP's PAW spheres, and another division would give other shares.", "zero_of_the_shifts": "The blank only adds HfO₂ to HfO₂, which should shift nothing, yet its vacuum step lies 0.26 ± 0.05 V from that of the stack with no layer, for an unknown cause. So the zero of these shifts is unsure by about that much, and those from the blank were mostly more negative than the measured ones. This layer's mean shift is negative from the blank and positive from the stack with no layer, so the calculation doesn't show which way it moves a threshold.", "threshold_shift_of_all_cells_V": {"mean": -0.247, "standard_error": 0.072, "cells": 127, "mean_from_the_stack_with_no_layer": 0.017}, "r2SCAN": {"vacuum_step_hafnia_less_silica_eV": -1.335, "slab_gap_eV": 4.176, "highest_filled_state_shares": {"Si": 0.0, "O": 0.91, "Hf": 0.02, "Ga": 0.01, "Gd": 0.06}, "lowest_empty_state_shares": {"Si": 0.01, "O": 0.31, "Hf": 0.43, "Ga": 0.19, "Gd": 0.06}, "threshold_shift_V": -0.517, "largest_force_left_eV_per_angstrom": 0.268, "dopants": {"Ga": {"effective_coordination_number": 4.05, "oxygen_bond_angstrom": 1.873, "share_of_its_oxygens_on_Si": 0.44, "share_of_its_oxygens_on_Hf": 0.56}, "Gd": {"effective_coordination_number": 5.31, "oxygen_bond_angstrom": 2.261, "share_of_its_oxygens_on_Si": 0.33, "share_of_its_oxygens_on_Hf": 0.72}}, "Si_O_Si_bridges": 42, "oxygens_on_one_Si": 12, "O_O_bonds": 0}, "structure_from_the_learned_potentials": {"cell_angstrom": [10.5, 10.5, 29.0], "elements": "Si Si Si O O O O O Si O O O O O O O O O Si O Si O O O Si O O O O O Si O Si O O Si Si O Si Si Si O O O Si O O O Si O O Si O Si Si O O O O O O O O Si O O O Si Si O Si Si Hf O O Hf Hf O Hf O O O O O O Hf O Hf O Hf Hf O O Hf Hf O O O O Hf O O Hf O O O O Hf Hf Hf O Hf O O O O O Hf O O O O O Hf O Hf Hf O Hf O O O Hf O Hf O O O O O Hf O O O O O O Ga O O O O O Gd Ga Gd Gd Ga O O O O Gd Ga", "tags": "10100011001001011011010010101011010110001111011001101101000110010101100012212221222112122222121212221112112111221111212111212122111122222121112111111111111111111111", "positions_angstrom": [[6.101, 10.459, 11.706], [5.356, 6.507, 5.906], [5.529, 1.62, 9.271], [4.18, 5.397, 5.745], [1.628, 4.806, 5.674], [1.114, 8.47, 7.84], [4.875, 2.573, 10.434], [3.537, 3.078, 12.693], [8.049, 5.33, 6.118], [6.78, 2.412, 8.571], [8.656, 2.573, 13.81], [6.089, 2.103, 6.054], [2.906, 4.525, 7.969], [10.334, 4.715, 11.503], [0.042, 10.028, 6.042], [8.154, 3.165, 11.253], [6.64, 6.094, 11.705], [6.75, 5.894, 5.313], [3.319, 5.514, 9.157], [6.072, 8.986, 12.223], [1.043, 8.726, 6.248], [5.49, 7.792, 9.85], [2.514, 9.02, 5.689], [9.442, 9.755, 8.374], [0.297, 1.995, 9.454], [4.476, 9.098, 7.592], [1.396, 10.096, 12.673], [7.927, 3.803, 6.626], [10.118, 1.017, 10.546], [8.487, 1.21, 6.823], [9.201, 4.122, 10.53], [1.701, 2.399, 10.282], [0.017, 8.71, 8.998], [9.597, 10.262, 15.139], [3.513, 2.834, 6.032], [0.649, 8.77, 12.119], [7.643, 2.399, 12.554], [0.571, 7.324, 5.588], [4.574, 1.642, 6.406], [4.758, 7.742, 8.426], [3.126, 4.016, 13.99], [7.419, 0.801, 12.294], [6.011, 0.277, 10.071], [4.801, 0.783, 12.324], [0.358, 5.767, 6.027], [9.939, 3.332, 9.306], [0.56, 9.048, 10.499], [5.62, 6.753, 7.489], [9.351, 6.058, 8.552], [2.317, 5.435, 10.518], [8.504, 5.254, 9.661], [4.083, 9.208, 6.012], [4.776, 5.282, 9.833], [9.216, 8.813, 14.593], [9.804, 0.37, 7.246], [9.732, 7.372, 9.345], [4.896, 7.964, 5.287], [0.142, 5.61, 7.648], [4.504, 1.344, 8.01], [6.139, 2.992, 12.828], [2.268, 5.108, 13.012], [0.369, 1.413, 7.95], [4.37, 0.25, 5.588], [5.425, 6.45, 10.795], [9.456, 5.36, 5.291], [4.172, 6.742, 11.934], [3.315, 7.041, 8.593], [2.624, 6.311, 11.953], [4.844, 2.373, 12.056], [8.207, 6.273, 7.438], [3.06, 4.377, 6.346], [7.349, 2.369, 7.035], [5.603, 5.241, 16.132], [9.932, 5.244, 23.657], [6.435, 8.05, 23.712], [8.089, 10.297, 19.558], [1.185, 9.202, 23.281], [9.934, 10.493, 23.658], [8.182, 3.951, 23.286], [1.403, 6.284, 18.053], [1.184, 7.732, 21.891], [1.182, 5.207, 21.699], [2.932, 5.244, 23.652], [4.462, 3.564, 17.878], [6.709, 3.529, 16.511], [2.934, 1.368, 22.182], [8.237, 1.293, 18.037], [8.185, 9.2, 23.285], [6.43, 2.801, 23.713], [6.433, 1.364, 22.188], [1.183, 3.952, 23.28], [8.181, 2.48, 21.899], [2.975, 3.832, 19.927], [2.934, 6.618, 22.182], [8.24, 5.077, 19.527], [4.692, 10.457, 21.7], [6.282, 0.738, 16.344], [2.934, 8.054, 23.708], [4.689, 5.208, 21.701], [4.684, 3.951, 23.283], [9.769, 3.8, 19.548], [1.431, 8.82, 17.97], [1.153, 10.123, 19.575], [8.184, 7.731, 21.896], [7.194, 5.78, 15.013], [4.4, 1.028, 18.073], [8.183, 5.204, 21.702], [2.964, 7.623, 18.459], [0.102, 3.28, 14.618], [2.875, 2.374, 18.513], [4.686, 7.732, 21.894], [9.931, 1.365, 22.185], [2.948, 9.044, 19.924], [9.935, 6.335, 19.998], [4.754, 8.733, 18.113], [8.552, 5.812, 17.652], [8.183, 10.455, 21.703], [6.138, 2.197, 17.895], [6.433, 5.242, 23.66], [9.935, 1.091, 20.047], [3.05, 6.343, 20.024], [0.852, 2.579, 12.812], [1.182, 10.457, 21.698], [10.132, 2.242, 18.298], [9.937, 8.053, 23.709], [4.646, 10.258, 19.644], [4.687, 9.202, 23.283], [1.181, 2.48, 21.891], [1.182, 4.988, 19.539], [6.402, 9.164, 20.086], [6.348, 1.147, 19.9], [9.91, 2.47, 16.281], [6.435, 6.615, 22.186], [4.684, 2.482, 21.893], [9.933, 6.616, 22.184], [6.434, 10.492, 23.661], [2.935, 10.494, 23.651], [6.502, 6.341, 20.022], [2.932, 2.804, 23.706], [2.092, 3.386, 15.015], [4.761, 4.853, 19.541], [2.91, 1.094, 20.11], [9.934, 2.803, 23.71], [9.803, 9.178, 19.494], [7.573, 8.733, 14.591], [5.167, 7.282, 15.455], [9.843, 8.495, 13.074], [1.412, 3.823, 11.497], [4.911, 6.168, 17.966], [7.605, 8.65, 17.885], [1.623, 7.482, 12.244], [10.106, 5.062, 14.888], [4.379, 4.673, 14.705], [6.095, 9.093, 16.248], [8.819, 5.918, 15.765], [6.274, 7.264, 13.494], [10.022, 7.633, 17.97], [0.867, 1.058, 11.849], [6.588, 3.846, 19.343], [1.259, 3.545, 18.082], [1.254, 1.028, 18.131], [9.621, 7.644, 15.704], [8.197, 1.302, 15.582], [6.264, 7.759, 18.878]]}, "structure_after_r2SCAN": {"cell_angstrom": [10.5, 10.5, 29.0], "elements": "Si Si Si O O O O O Si O O O O O O O O O Si O Si O O O Si O O O O O Si O Si O O Si Si O Si Si Si O O O Si O O O Si O O Si O Si Si O O O O O O O O Si O O O Si Si O Si Si Hf O O Hf Hf O Hf O O O O O O Hf O Hf O Hf Hf O O Hf Hf O O O O Hf O O Hf O O O O Hf Hf Hf O Hf O O O O O Hf O O O O O Hf O Hf Hf O Hf O O O Hf O Hf O O O O O Hf O O O O O O Ga O O O O O Gd Ga Gd Gd Ga O O O O Gd Ga", "tags": "10100011001001011011010010101011010110001111011001101101000110010101100012212221222112122222121212221112112111221111212111212122111122222121112111111111111111111111", "positions_angstrom": [[6.25, 10.429, 11.657], [5.356, 6.507, 5.906], [5.546, 1.604, 9.269], [4.18, 5.397, 5.745], [1.628, 4.806, 5.674], [1.114, 8.47, 7.84], [4.925, 2.531, 10.47], [3.701, 3.003, 12.777], [8.049, 5.33, 6.118], [6.78, 2.412, 8.571], [8.853, 2.578, 13.723], [6.089, 2.103, 6.054], [2.906, 4.525, 7.969], [10.39, 4.712, 11.538], [0.042, 10.028, 6.042], [8.254, 3.11, 11.182], [6.76, 6.016, 11.594], [6.75, 5.894, 5.313], [3.354, 5.508, 9.142], [6.251, 8.942, 12.128], [1.043, 8.726, 6.248], [5.518, 7.764, 9.834], [2.514, 9.02, 5.689], [9.442, 9.755, 8.374], [0.399, 1.986, 9.454], [4.476, 9.098, 7.592], [1.667, 10.067, 12.578], [7.927, 3.803, 6.626], [10.284, 1.0, 10.575], [8.487, 1.21, 6.823], [9.286, 4.118, 10.528], [1.834, 2.392, 10.253], [0.017, 8.71, 8.998], [9.866, 10.295, 15.108], [3.513, 2.834, 6.032], [0.827, 8.78, 12.064], [7.8, 2.358, 12.505], [0.571, 7.324, 5.588], [4.574, 1.642, 6.406], [4.758, 7.742, 8.426], [3.291, 4.001, 14.01], [7.574, 0.764, 12.235], [6.072, 0.26, 10.035], [4.968, 0.724, 12.348], [0.358, 5.767, 6.027], [10.092, 3.356, 9.331], [0.662, 9.017, 10.455], [5.62, 6.753, 7.489], [9.351, 6.058, 8.552], [2.387, 5.418, 10.522], [8.552, 5.211, 9.647], [4.083, 9.208, 6.012], [4.825, 5.25, 9.768], [9.417, 8.874, 14.534], [9.804, 0.37, 7.246], [9.716, 7.38, 9.344], [4.896, 7.964, 5.287], [0.142, 5.61, 7.648], [4.504, 1.344, 8.01], [6.301, 2.937, 12.82], [2.424, 5.066, 13.001], [0.369, 1.413, 7.95], [4.37, 0.25, 5.588], [5.516, 6.392, 10.735], [9.456, 5.36, 5.291], [4.303, 6.672, 11.908], [3.315, 7.041, 8.593], [2.752, 6.281, 11.956], [4.98, 2.32, 12.092], [8.207, 6.273, 7.438], [3.06, 4.377, 6.346], [7.349, 2.369, 7.035], [5.775, 5.316, 16.091], [10.168, 5.438, 23.539], [6.672, 8.245, 23.594], [8.297, 10.476, 19.469], [1.422, 9.396, 23.163], [10.17, 10.688, 23.54], [8.419, 4.145, 23.168], [1.633, 6.485, 17.972], [1.42, 7.926, 21.773], [1.418, 5.402, 21.581], [3.169, 5.438, 23.534], [4.699, 3.8, 17.747], [6.965, 3.648, 16.449], [3.17, 1.562, 22.064], [8.456, 1.46, 17.98], [8.422, 9.395, 23.168], [6.667, 2.995, 23.595], [6.669, 1.559, 22.07], [1.42, 4.146, 23.163], [8.418, 2.674, 21.781], [3.21, 4.036, 19.801], [3.171, 6.812, 22.065], [8.46, 5.247, 19.457], [4.928, 10.651, 21.582], [6.469, 0.868, 16.328], [3.171, 8.248, 23.59], [4.925, 5.402, 21.583], [4.92, 4.146, 23.165], [9.984, 3.987, 19.464], [1.637, 9.042, 17.893], [1.369, 10.348, 19.472], [8.421, 7.925, 21.779], [7.393, 5.838, 14.998], [4.614, 1.252, 18.012], [8.419, 5.399, 21.584], [3.148, 7.851, 18.384], [0.275, 3.336, 14.541], [3.094, 2.593, 18.397], [4.923, 7.926, 21.776], [10.168, 1.56, 22.067], [3.158, 9.255, 19.838], [10.163, 6.523, 19.9], [4.918, 8.924, 18.007], [8.794, 5.92, 17.597], [8.419, 10.65, 21.585], [6.367, 2.361, 17.821], [6.669, 5.436, 23.542], [10.188, 1.296, 19.95], [3.293, 6.545, 19.919], [1.035, 2.579, 12.782], [1.418, 10.651, 21.581], [10.357, 2.437, 18.219], [10.173, 8.247, 23.591], [4.856, 10.448, 19.541], [4.924, 9.396, 23.165], [1.418, 2.675, 21.774], [1.395, 5.188, 19.438], [6.614, 9.348, 19.921], [6.571, 1.33, 19.817], [10.093, 2.595, 16.218], [6.671, 6.809, 22.068], [4.921, 2.676, 21.775], [10.169, 6.811, 22.066], [6.67, 10.686, 23.544], [3.171, 10.688, 23.533], [6.748, 6.532, 19.947], [3.168, 2.998, 23.589], [2.239, 3.402, 15.038], [4.996, 5.045, 19.457], [3.123, 1.304, 20.0], [10.17, 2.997, 23.592], [10.002, 9.402, 19.394], [7.773, 8.838, 14.516], [5.323, 7.296, 15.341], [10.016, 8.569, 13.012], [1.487, 3.842, 11.459], [5.239, 6.366, 17.899], [7.787, 8.776, 17.708], [1.76, 7.462, 12.218], [10.295, 5.124, 14.762], [4.552, 4.686, 14.69], [6.198, 9.207, 16.1], [9.037, 5.952, 15.724], [6.507, 7.228, 13.408], [10.214, 7.833, 17.868], [1.156, 1.065, 11.791], [6.805, 4.037, 19.264], [1.458, 3.75, 18.007], [1.48, 1.246, 18.031], [9.832, 7.684, 15.598], [8.414, 1.332, 15.54], [6.461, 7.899, 18.731]]}, "run_times": ["melt and quench of 2 cells with the learned potential PET-MAD, 64 runs (164 atoms): 2,057 to 6,006 s each on 4 vCPUs (AMD EPYC, Intel Xeon).", "r²SCAN relaxation in VASP, 128 runs (164 atoms): 803 to 10,857 s each on 16 vCPUs (AMD EPYC, Intel Xeon).", "HSE06 single point in VASP, 4 runs (164 atoms): 1,574 to 2,315 s each on 16 vCPUs (AMD EPYC, Intel Xeon)."]}